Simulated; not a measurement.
{"formula": "LaZrNi2As2", "space_group": "P-3m1", "property": "plasma frequency and Fermi velocity", "method": {"name": "r²SCAN", "program": "The DFT code and BoltzTraP2 26.3.1", "known_error": "In our tests on 28 metals, its plasma frequencies missed the measured ones by 13% in the median and were mostly too high, most of all in the magnets Fe and FeSn, at 1.7 and 2.6 times the measured."}, "notes": ["BoltzTraP2 interpolated the bands from 261 irreducible k-points. The sums over the Fermi surface are at 300 K, without spin–orbit coupling. The plasma frequency is Drude's, unscreened. All electrons are taken to have one mean free path λ, which isn't calculated. Correlations that make electrons heavier are left out."], "values": {"plasma_frequency_eV": 3.24, "rms_fermi_velocity_1e5_m_per_s": 3.36, "resistivity_times_mean_free_path_1e-16_ohm_m2": 17.3, "lowest_plasma_frequency_eV": 2.53, "highest_plasma_frequency_eV": 3.54, "resistivity_times_mean_free_path_along_best_axis_1e-16_ohm_m2": 15.0, "resistivity_times_mean_free_path_along_worst_axis_1e-16_ohm_m2": 25.4}, "structure": {"cell": {"a": 3.993, "c": 7.918}, "sites": [["La", "1a", 0, 0, 0], ["Zr", "1b", 0, 0, 0.5], ["Ni", "2d", "1/3", "2/3", 0.2939], ["As", "2d", "1/3", "2/3", 0.7324]], "relaxed_in": "r²SCAN", "starting_structure": "a calculated one from the Alexandria database"}, "ground_state": {"method": "r²SCAN", "program": "dft", "energy_above_hull_meV_per_atom": 50, "magnetic_order": "none"}, "notes_on_the_results": {"notes": ["The plasma frequency is 3.54 eV in the ab plane and 2.53 along c, with a root mean square of 3.24. On their own k-mesh, these sums have 0.65 states per eV and atom at the Fermi level.", "The resistivity times λ is 15.0 × 10⁻¹⁶ Ω m² in the ab plane and 25.4 along c, with a harmonic mean of 17.3."]}, "run_times": {"this_property": ["r²SCAN single point with band energies, 2 runs (6 atoms, 450 k-points): 15 s (bands at 100 k-points) and 38 s (bands at 261 k-points) on 4 vCPUs (Intel Xeon).", "r²SCAN single point with band energies (6 atoms, 450 k-points, bands at 320 k-points): 11 s on 16 vCPUs (Intel Xeon).", "BoltzTraP2, band interpolation and Boltzmann transport, 2 runs (6 atoms, 6 bands): 4 s (100 irreducible k-points) and 6 s (261 irreducible k-points) on 4 vCPUs (Intel Xeon).", "Together these used 7.1 vCPU-minutes."]}}